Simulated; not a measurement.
{"material": "amorphous Hf₄₀Ba₃₄La₂₆ oxide", "nominal_atomic_percent": {"Ba": 13.44, "Hf": 15.81, "La": 10.28, "O": 60.47}, "how_its_cells_were_made": "The learned potential PET-MAD-S 1.6 cooled 6 melts of about 98 atoms (starting temperature 4500 K) at 98 to 99 K/ps, with its pressure corrected to DFT's, to 45% of their starting temperature, and then to 300 K in a few ps. VASP, in r²SCAN+rVV10 without spin, then relaxed each glass's atoms and volume at 0 K. Springs kept the hot anions from pairing. So fast a quench leaves more disorder than a real glass has, and the composition may really crystallise or unmix.", "cells": 6, "density": {"method": "The volume that VASP's r²SCAN+rVV10 gave after the learned potential's quench.", "known_error": "It was 4% from the measured density (root mean square) in 45 oxide glasses and dense films.", "g_per_cm3": 6.96}, "thermal_conductivity": {"method": "Calculated by the harmonic theory of Allen and Feldman, in r²SCAN+rVV10 without spin, by our plane-wave PAW DFT code. That relaxed each cell's atoms again at its volume, to 0.003 eV/Å, and found its force constants by perturbation theory, at 500 eV and Γ. They were interpolated to 4×4×4 wavevectors, with the long-ranged forces of the Born charges. A mode's diffusivity sums its couplings to the others by the heat flux, and we gave that sum's delta function a Gaussian's standard deviation of 0.8 to 0.86 meV, which is four spacings of the lower half of the modes. The modes have Bose–Einstein statistics, and the structure is frozen at every temperature. Anharmonicity, the long free paths of sound waves, any electrons' heat and a film's interfaces are left out.", "known_error": "It usually reads low, and it failed its check on films. For about 55 bulk oxide glasses at room temperature, it gave a median 0.8 of the measured value, and 0.65 to 1.1 for eight in ten. About a quarter of those were measured as diffusivities, which we multiplied by our own heat capacities. For 19 oxide and nitride films the median was 0.8 too, but that range was 0.5 to 1.6, and it predicted the changes between one laboratory's films no better than assuming none. In–Zn and In–Ga–Zn oxides read 0.45 to 0.75, and no oxide of Hf or Zr could be checked. Other temperatures are nearly unchecked, and the cold values can be much lower still, as Si₃N₄'s was at 100 K.", "numerical_tests": "In tests on three to fourteen oxide cells each, other k-points, a higher cutoff or HSE06 moved the value at 300 K by under 2%. Twice the atoms moved Al₂O₃'s by 2%, and SiO₂'s by −1 ± 8%. VASP's force constants, with our own sum, agreed within 3% in two cells.", "cautions": ["Some of these results are doubtful; see the notes after them."], "at_300_k_w_per_m_k": 0.605, "its_standard_error_over_the_cells": 0.008, "by_cell_at_300_k_w_per_m_k": {"1": 0.578, "2": 0.595, "3": 0.629, "4": 0.624, "5": 0.608, "6": 0.597}, "thermal_diffusivity_at_300_k_mm2_per_s": 0.298, "by_temperature_w_per_m_k": {"100 K": 0.356, "150 K": 0.457, "200 K": 0.526, "250 K": 0.573, "300 K": 0.605, "400 K": 0.643, "500 K": 0.664, "600 K": 0.675}, "notes_on_the_results": {"cautions": ["In cells 1 and 3, some interpolated modes away from Γ are imaginary, and are left out."]}}, "minimum_thermal_conductivity": {"method": "Cahill and Pohl's formula, for comparison, with the speeds of sound from Voigt's averages of VASP's r²SCAN+rVV10 elastic constants. For those a learned potential proposed how the ions follow a strain.", "known_error": "For about 75 oxides and nitrides, the value at 300 K was a median 1.0 times the measured one, and 0.7 to 1.6 for eight in ten. Such cells' Young's moduli average about a fifth under the measured ones, so the speeds are probably a tenth low.", "longitudinal_and_transverse_speeds_km_per_s": [3.93, 1.99], "at_300_k_w_per_m_k": 0.63, "at_high_temperature_w_per_m_k": 0.67}, "thermodynamics": {"method": "Our harmonic sums over the same r²SCAN+rVV10 modes of our DFT code, at constant volume.", "known_error": "They weren't checked against measurements. They leave out anharmonicity, expansion, the glass transition and the configurational entropy.", "heat_capacity_j_per_g_k": {"100 K": 0.152, "150 K": 0.207, "200 K": 0.246, "250 K": 0.273, "300 K": 0.292, "400 K": 0.315, "500 K": 0.327, "600 K": 0.334}, "vibrational_entropy_at_300_k_j_per_k_and_mole_of_atoms": 26.2, "zero_point_energy_mev_per_atom": 53.5}, "vibrations": {"method": "Our sums over the same harmonic r²SCAN+rVV10 modes and Allen–Feldman diffusivities of our DFT code, with the cells pooled. A participation ratio is 1 where all atoms share a mode's energy equally.", "known_error": "They weren't checked against measurements. In four cells of various glasses, VASP's wavenumbers agreed within about 5 cm⁻¹ (root mean square). So small a cell describes the lowest band poorly, and overstates a localised mode's participation ratio.", "columns": ["per cent of the modes", "their mean diffusivity in mm²/s", "per cent of the conductivity at 300 K", "their mean participation ratio at Γ", "per cent of the infrared intensity at Γ, by the Born charges of every cell"], "by_wavenumber_per_cm": {"0 to 50": [4.6, 0.591, 11.0, 0.21, 0.4], "50 to 100": [13.7, 0.398, 21.9, 0.27, 1.6], "100 to 150": [13.1, 0.32, 16.5, 0.3, 3.5], "150 to 200": [10.2, 0.215, 8.4, 0.33, 4.9], "200 to 250": [8.7, 0.188, 6.0, 0.32, 7.5], "250 to 300": [7.8, 0.236, 6.5, 0.3, 20.8], "300 to 350": [7.8, 0.292, 7.6, 0.3, 16.3], "350 to 400": [6.4, 0.297, 6.0, 0.29, 11.5], "400 to 450": [5.8, 0.276, 4.6, 0.25, 7.4], "450 to 500": [5.2, 0.263, 3.7, 0.22, 7.9], "500 to 550": [5.1, 0.272, 3.4, 0.21, 7.8], "550 to 600": [3.9, 0.266, 2.3, 0.21, 5.1], "600 to 650": [2.5, 0.27, 1.4, 0.18, 2.5], "650 to 700": [2.4, 0.121, 0.5, 0.13, 1.4], "700 to 750": [2.2, 0.055, 0.2, 0.09, 1.0], "750 to 800": [0.6, 0.02, 0.0, 0.04, 0.4], "800 to 850": [0.1, 0.008, 0.0, 0.03, 0.0]}}, "dielectric_response": {"method": "Perturbation theory in r²SCAN+rVV10 by our DFT code, on a shifted 2×2×2 mesh, with the ions' part from the harmonic modes at Γ. One soft mode can dominate that part in a cell, so these are medians over every cell.", "known_error": "These weren't themselves checked against measurements. In 356 oxide cells both constants were a median 2% above those of a method in VASP, whose static constant erred by about 25% against measured oxides. That one was 1.6 to 1.8 times too high for five of nine films with much La or Zr, and only 0.4 to 0.6 of the four highest measured constants, those of Nb₂O₅, SrTa₂O₆, LaLuO₃ and a bismuth borate.", "electronic_dielectric_constant": 3.91, "static_dielectric_constant": 19.1, "mean_born_charges_e": {"Ba": 2.74, "Hf": 4.48, "La": 4.05, "O": -2.47}}, "run_times": ["r²SCAN+rVV10 relaxation, perturbation theory with a field and Allen–Feldman sums in our DFT code, 6 runs (96 to 101 atoms): 756 to 922 s each on 16 vCPUs (AMD EPYC)."]}